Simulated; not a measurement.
{"material": "amorphous SiO₂/largely crystalline HfO₂ with an oxide layer of 50% Sr and 50% Ta", "family": "dipole layers between amorphous silica and largely crystalline hafnia", "design": {"dopant": "Ta", "codopant": "Sr", "share": 50}, "added_cations_1e14_per_cm2": {"Sr": 3.63, "Ta": 3.63}, "method": "Learned potentials made this structure. NEP89 quenched the two films, and PET-MAD relaxed them, and then, with every mass set to 25 u, melted the middle of the stack at 5000 K, held it at 3200 K for 4.5 ps, cooled it to 1400 K in 9 ps and then to 100 K, and relaxed it. r²SCAN at 500 eV (PAW, Γ point, dipole correction) then relaxed it for up to 12 steps, towards 0.12 eV/Å. Atoms tagged 0 stayed where the potentials put them, and those tagged 2 moved as one body. The undoped stacks' and crystalline oxides' values were calculated beforehand in the DFT code, with the same PAW files. A threshold shift is the vacuum step of a blank, which is the same stack with a layer of HfO₂, less this stack's.", "check_against_measurements": "This method missed its check: for six elements, differences between mean shifts were 0.32 V off, where 0.25 was allowed and predicting no change gives 0.44. That supports a large change's direction, and not its size. The other quantities are unchecked. Measured with Sr alone, in other stacks: the most negative of five caps of unknown dose (Kirsch et al., Applied Physics Letters, 2008), whose shifts were 0.25 to 0.6 V in size (Sivasubramani et al., VLSI Symposium 2007).", "limits": "There is no silicon channel, gate metal or fixed charge, and the layer was put at the interface by hand. The potentials have no explicit long-range electrostatics. PET-MAD's energies favour large dipoles more than r²SCAN's do, so it probably exaggerates differences between layers. The slab's free faces can set its gap. The melt's height is fixed by an assumed volume for each oxide, which the added thickness mostly repeats.", "note": "This is one small glass. Its step scatters from glass to glass by 0.6 to 1.2 V, depending on the layer, so only the mean of many is a prediction. A state's shares are as the DFT code divides it among the atoms, and another division would give other shares.", "zero_of_the_shifts": "The blank only adds HfO₂ to HfO₂, which should shift nothing, yet its vacuum step lies 0.26 ± 0.05 V from that of the stack with no layer, for an unknown cause. So the zero of these shifts is unsure by about that much, and those from the blank were mostly more negative than the measured ones.", "threshold_shift_of_all_cells_V": {"mean": -0.627, "standard_error": 0.074, "cells": 128, "mean_from_the_stack_with_no_layer": -0.362}, "r2SCAN": {"vacuum_step_hafnia_less_silica_eV": -1.488, "slab_gap_eV": 3.715, "highest_filled_state_shares": {"Si": 0.04, "O": 0.95, "Hf": 0.0, "Sr": 0.01, "Ta": 0.0}, "lowest_empty_state_shares": {"Si": 0.01, "O": 0.33, "Hf": 0.08, "Sr": 0.0, "Ta": 0.58}, "threshold_shift_V": -0.425, "largest_force_left_eV_per_angstrom": 0.098, "dopants": {"Sr": {"effective_coordination_number": 5.69, "oxygen_bond_angstrom": 2.558, "share_of_its_oxygens_on_Si": 0.36, "share_of_its_oxygens_on_Hf": 0.45}, "Ta": {"effective_coordination_number": 5.09, "oxygen_bond_angstrom": 1.937, "share_of_its_oxygens_on_Si": 0.16, "share_of_its_oxygens_on_Hf": 0.53}}, "Si_O_Si_bridges": 44, "oxygens_on_one_Si": 8, "O_O_bonds": 0}, "structure_from_the_learned_potentials": {"cell_angstrom": [10.5, 10.5, 29.0], "elements": "Si Si O O O O Si Si O Si Si Si O O Si O O O O O Si Si Si O Si Si O O Si Si O Si O O O O O Si Si O O O O O O O O O O O Si O Si O O O Si O O O Si O O O O O O O O Si Si O O O O O O O O Hf Hf O Hf Hf O O Hf O O Hf Hf O O O Hf O O O O O O O Hf O O Hf Hf Hf Hf O O Hf Hf O O O Hf Hf O O O O O O Hf O O Hf Hf O O O O Hf O O Hf O O O Hf O Hf O Sr Ta O Ta O Ta O O Sr O Ta O Sr O O O O O Sr O O O", "tags": "0101000101110111110101010110000011101111000110111011010110100001100110101222221122222221122112121212111111122221122122211121221212122111112211111111111111111111111111", "positions_angstrom": [[0.085, 1.847, 6.088], [1.019, 8.225, 9.206], [5.733, 1.923, 8.75], [1.738, 3.305, 11.397], [9.48, 2.924, 5.457], [9.494, 8.159, 6.028], [8.336, 3.964, 6.083], [1.251, 0.116, 11.427], [6.788, 7.422, 5.798], [3.051, 2.399, 11.038], [6.871, 1.843, 9.902], [4.898, 2.182, 13.651], [6.843, 3.628, 5.509], [3.542, 7.57, 11.744], [4.928, 7.419, 10.882], [4.766, 8.053, 9.421], [4.111, 2.36, 12.236], [8.208, 8.652, 10.266], [8.656, 5.58, 5.979], [8.89, 7.767, 18.642], [0.212, 9.227, 6.379], [0.199, 2.913, 11.118], [4.4, 2.756, 8.355], [7.995, 5.914, 10.422], [8.275, 7.118, 6.46], [8.653, 7.23, 9.616], [2.558, 0.887, 10.762], [4.267, 8.167, 5.016], [3.259, 9.254, 5.767], [3.869, 7.798, 8.135], [1.657, 8.867, 5.655], [5.261, 3.991, 5.77], [6.14, 10.093, 15.355], [5.402, 5.856, 10.674], [1.172, 9.233, 10.502], [4.216, 2.88, 5.145], [9.24, 6.397, 13.632], [4.566, 10.009, 14.991], [5.522, 5.079, 13.889], [3.667, 3.141, 9.728], [1.594, 2.156, 5.539], [10.28, 0.24, 5.892], [2.362, 7.375, 8.563], [0.616, 9.139, 16.689], [1.218, 0.025, 13.013], [8.092, 7.309, 8.08], [8.332, 1.651, 9.23], [6.393, 1.768, 13.565], [6.851, 3.387, 10.602], [3.715, 9.208, 7.337], [6.755, 4.996, 11.038], [6.033, 8.359, 11.585], [5.203, 6.975, 5.696], [6.64, 4.935, 12.684], [8.313, 3.641, 7.664], [7.99, 9.539, 12.787], [7.272, 9.412, 11.377], [0.012, 2.103, 7.689], [10.3, 7.165, 9.563], [4.516, 6.73, 7.135], [3.172, 1.799, 5.816], [5.078, 5.465, 5.07], [3.427, 1.845, 7.427], [2.29, 7.639, 14.315], [10.057, 3.537, 9.774], [3.462, 0.288, 5.259], [4.916, 3.97, 7.382], [4.057, 1.053, 14.618], [6.816, 0.478, 10.847], [9.313, 2.744, 8.558], [3.602, 7.62, 13.383], [0.502, 9.185, 7.997], [8.516, 3.868, 14.993], [4.434, 4.252, 22.171], [1.957, 2.497, 23.928], [4.766, 6.002, 23.982], [10.016, 2.495, 23.983], [1.958, 5.999, 23.929], [4.756, 3.706, 14.296], [9.593, 5.91, 18.427], [3.323, 9.499, 22.456], [7.206, 9.5, 23.927], [5.911, 7.748, 23.557], [0.66, 4.244, 23.558], [4.434, 0.75, 22.172], [1.906, 7.75, 21.97], [0.659, 7.745, 23.557], [5.851, 0.366, 17.957], [8.474, 5.938, 16.686], [0.662, 0.745, 23.558], [8.574, 9.498, 22.455], [0.366, 0.945, 18.203], [2.32, 2.926, 16.24], [9.686, 0.746, 22.17], [1.8, 0.751, 19.796], [7.156, 7.745, 21.97], [3.1, 0.561, 18.329], [1.957, 9.497, 23.928], [8.277, 9.598, 20.243], [7.208, 6.0, 23.93], [8.343, 2.477, 20.351], [0.598, 6.028, 19.884], [6.882, 4.243, 19.876], [8.338, 0.927, 18.254], [5.867, 2.533, 19.745], [1.736, 7.722, 19.946], [1.78, 4.169, 19.924], [3.323, 6.001, 22.456], [5.909, 0.748, 23.558], [4.765, 9.498, 23.982], [7.204, 2.497, 23.927], [4.396, 9.509, 18.579], [2.083, 7.803, 16.317], [10.017, 5.996, 23.98], [1.906, 4.248, 21.972], [3.086, 9.463, 20.331], [8.573, 2.495, 22.456], [8.574, 5.996, 22.455], [4.763, 2.502, 23.984], [2.997, 7.813, 18.292], [2.99, 2.502, 20.312], [0.604, 9.332, 19.657], [9.684, 4.244, 22.172], [5.635, 7.764, 18.262], [3.324, 2.5, 22.455], [7.156, 0.747, 21.971], [6.81, 2.563, 16.545], [5.908, 4.249, 23.559], [9.672, 2.476, 18.793], [7.154, 4.25, 21.972], [8.32, 5.909, 20.227], [1.906, 0.75, 21.971], [9.685, 7.747, 22.168], [7.104, 7.82, 19.816], [5.783, 5.968, 20.068], [3.14, 6.047, 20.31], [6.891, 0.742, 19.828], [0.524, 2.53, 20.213], [4.435, 7.75, 22.169], [10.016, 9.496, 23.982], [9.702, 9.62, 18.117], [0.435, 4.051, 18.091], [4.402, 6.115, 18.579], [5.762, 9.517, 20.112], [1.391, 0.726, 15.418], [9.766, 4.734, 13.947], [0.765, 6.435, 17.17], [7.419, 0.641, 16.406], [3.224, 5.955, 16.395], [1.845, 4.642, 16.654], [8.334, 4.073, 18.312], [0.829, 4.776, 14.953], [8.578, 1.317, 13.073], [6.368, 5.565, 15.192], [7.289, 4.475, 16.49], [8.932, 1.073, 15.456], [4.439, 2.476, 17.679], [3.635, 9.417, 16.21], [3.022, 4.457, 18.349], [8.205, 9.396, 16.746], [4.458, 8.962, 13.767], [9.87, 3.548, 12.401], [7.724, 7.974, 14.75], [5.833, 4.745, 17.828], [0.018, 1.28, 11.107], [4.507, 6.291, 13.648]]}, "structure_after_r2SCAN": {"cell_angstrom": [10.5, 10.5, 29.0], "elements": "Si Si O O O O Si Si O Si Si Si O O Si O O O O O Si Si Si O Si Si O O Si Si O Si O O O O O Si Si O O O O O O O O O O O Si O Si O O O Si O O O Si O O O O O O O O Si Si O O O O O O O O Hf Hf O Hf Hf O O Hf O O Hf Hf O O O Hf O O O O O O O Hf O O Hf Hf Hf Hf O O Hf Hf O O O Hf Hf O O O O O O Hf O O Hf Hf O O O O Hf O O Hf O O O Hf O Hf O Sr Ta O Ta O Ta O O Sr O Ta O Sr O O O O O Sr O O O", "tags": "0101000101110111110101010110000011101111000110111011010110100001100110101222221122222221122112121212111111122221122122211121221212122111112211111111111111111111111111", "positions_angstrom": [[0.085, 1.847, 6.088], [1.051, 8.229, 9.186], [5.733, 1.923, 8.75], [1.835, 3.294, 11.368], [9.48, 2.924, 5.457], [9.494, 8.159, 6.028], [8.336, 3.964, 6.083], [1.369, 0.13, 11.342], [6.788, 7.422, 5.798], [3.166, 2.409, 11.035], [6.898, 1.822, 9.876], [5.161, 2.228, 13.552], [6.843, 3.628, 5.509], [3.734, 7.534, 11.718], [5.076, 7.371, 10.801], [4.82, 8.044, 9.378], [4.229, 2.404, 12.224], [8.353, 8.683, 10.198], [8.656, 5.58, 5.979], [9.426, 7.741, 18.51], [0.212, 9.227, 6.379], [0.309, 2.906, 11.025], [4.4, 2.756, 8.355], [8.111, 5.909, 10.37], [8.275, 7.118, 6.46], [8.729, 7.233, 9.578], [2.71, 0.886, 10.74], [4.267, 8.167, 5.016], [3.259, 9.254, 5.767], [3.869, 7.798, 8.135], [1.657, 8.867, 5.655], [5.261, 3.991, 5.77], [6.584, 10.152, 15.206], [5.521, 5.807, 10.592], [1.271, 9.236, 10.464], [4.216, 2.88, 5.145], [9.592, 6.365, 13.52], [4.997, 10.033, 14.882], [5.816, 5.1, 13.85], [3.718, 3.19, 9.728], [1.594, 2.156, 5.539], [10.28, 0.24, 5.892], [2.362, 7.375, 8.563], [1.088, 9.14, 16.633], [1.28, 0.088, 12.928], [8.092, 7.309, 8.08], [8.362, 1.623, 9.209], [6.656, 1.865, 13.33], [6.937, 3.38, 10.533], [3.715, 9.208, 7.337], [6.888, 4.976, 10.965], [6.212, 8.278, 11.48], [5.203, 6.975, 5.696], [6.864, 4.948, 12.604], [8.313, 3.641, 7.664], [8.129, 9.512, 12.705], [7.386, 9.399, 11.305], [0.012, 2.103, 7.689], [10.366, 7.145, 9.536], [4.516, 6.73, 7.135], [3.172, 1.799, 5.816], [5.078, 5.465, 5.07], [3.427, 1.845, 7.427], [2.633, 7.734, 14.252], [10.098, 3.559, 9.734], [3.462, 0.288, 5.259], [4.916, 3.97, 7.382], [4.427, 1.055, 14.544], [6.855, 0.432, 10.787], [9.313, 2.744, 8.558], [3.939, 7.667, 13.324], [0.502, 9.185, 7.997], [8.97, 3.843, 14.927], [5.041, 4.254, 22.006], [2.564, 2.499, 23.763], [5.374, 6.004, 23.817], [10.623, 2.497, 23.818], [2.565, 6.002, 23.764], [5.031, 3.734, 14.242], [10.114, 5.887, 18.249], [3.931, 9.501, 22.29], [7.813, 9.503, 23.762], [6.518, 7.75, 23.392], [1.267, 4.246, 23.393], [5.041, 0.752, 22.006], [2.513, 7.752, 21.805], [1.266, 7.748, 23.392], [6.364, 0.374, 17.84], [8.916, 5.958, 16.56], [1.269, 0.747, 23.393], [9.182, 9.5, 22.29], [0.876, 0.93, 18.085], [2.784, 2.909, 16.114], [10.293, 0.748, 22.005], [2.344, 0.742, 19.642], [7.764, 7.748, 21.805], [3.621, 0.541, 18.179], [2.564, 9.499, 23.763], [8.882, 9.628, 20.041], [7.815, 6.003, 23.765], [8.914, 2.491, 20.204], [1.163, 6.032, 19.7], [7.44, 4.241, 19.731], [8.851, 0.969, 18.111], [6.43, 2.527, 19.627], [2.277, 7.714, 19.808], [2.336, 4.17, 19.761], [3.93, 6.003, 22.291], [6.516, 0.75, 23.393], [5.373, 9.5, 23.817], [7.811, 2.499, 23.762], [4.931, 9.494, 18.43], [2.548, 7.827, 16.241], [10.624, 5.998, 23.815], [2.513, 4.25, 21.807], [3.671, 9.457, 20.174], [9.18, 2.497, 22.291], [9.181, 5.998, 22.29], [5.371, 2.504, 23.818], [3.524, 7.785, 18.163], [3.569, 2.514, 20.128], [1.164, 9.335, 19.545], [10.291, 4.246, 22.006], [6.168, 7.753, 18.096], [3.931, 2.503, 22.29], [7.763, 0.75, 21.806], [7.265, 2.549, 16.42], [6.516, 4.252, 23.394], [10.226, 2.486, 18.649], [7.761, 4.252, 21.807], [8.902, 5.865, 20.07], [2.514, 0.753, 21.806], [10.292, 7.749, 22.003], [7.635, 7.802, 19.65], [6.362, 6.003, 19.927], [3.717, 6.043, 20.166], [7.439, 0.752, 19.689], [1.092, 2.534, 20.062], [5.042, 7.752, 22.004], [10.623, 9.498, 23.817], [10.164, 9.632, 18.076], [0.952, 4.049, 17.936], [4.94, 6.107, 18.45], [6.35, 9.492, 19.958], [1.664, 0.751, 15.283], [10.162, 4.718, 13.829], [1.241, 6.418, 16.995], [7.884, 0.627, 16.304], [3.69, 5.96, 16.197], [2.333, 4.644, 16.46], [8.851, 4.048, 18.139], [1.264, 4.729, 14.784], [8.844, 1.245, 12.96], [6.743, 5.515, 15.122], [7.754, 4.456, 16.373], [9.379, 1.049, 15.308], [4.922, 2.476, 17.561], [4.178, 9.37, 16.14], [3.536, 4.494, 18.174], [8.66, 9.396, 16.681], [4.807, 9.023, 13.639], [10.013, 3.493, 12.331], [8.14, 7.942, 14.675], [6.328, 4.71, 17.751], [0.156, 1.275, 10.946], [4.863, 6.365, 13.631]]}, "run_times": ["melt and quench of 2 cells with the learned potential PET-MAD, 64 runs (166 atoms): 3,141 to 6,192 s each on 4 vCPUs (AMD EPYC).", "r²SCAN relaxation, 128 runs (166 atoms): 117 to 1,399 s each on 16 vCPUs (AMD EPYC, Intel Xeon).", "HSE06 single point, 4 runs (166 atoms): 472 to 750 s each on 16 vCPUs (AMD EPYC, Intel Xeon)."]}